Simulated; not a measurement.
{"formula": "BaNdCuO2(BO3)", "space_group": "P4bm", "property": "lattice thermal conductivity", "of": {"temperature_K": 300}, "method": {"name": "the phonons' Boltzmann equation with three-phonon, four-phonon and isotope scattering but none by spins, and wave-like tunnelling between branches, on forces from r²SCAN", "program": "Our DFT code, phono3py 4.13 and FourPhonon 1.3, with our own scripts for the force constants", "known_error": "In our test of r²SCAN near 300 K on 44 crystals that are bonded in three dimensions, it lay typically 13% above single crystals' measured values and 50% above polycrystals', and one in ten was off by a factor of 2. None of those was a metal or a magnet, or held hydrogen."}, "notes": ["The crystal is taken as perfectly ordered, and any mixing of its elements on one kind of site, as in a solid solution, would usually lower the conductivity, and greatly if their masses differ widely.", "The conductivity is a mean over directions, for the perfect lattice as it is at 0 K, whether or not that survives to this temperature.", "The force constants were fitted to the forces in 78 randomly displaced supercells, with Born charges found by perturbation theory in our DFT code with PBEsol+U, on the crystal as relaxed in that, with a U of 7 eV on Cu.", "The forces are those of the antiferromagnetic state that was calculated, at 0 K. Heat that the spins carry is left out, and so is their scattering of phonons. That scattering would lower the lattice's part, above all where the spins are disordered. In our test at 300 K, MnF₂, MnO and MnTe, and NiO and Fe₂O₃ with a U, came out at 0.7 to 1.4 times their measured conductivities, but Cr₂O₃ at 3.4 times.", "The strongest bonds set the cubic forces' share, which says little of a loosely held atom.", "The carriers' medians are weighted by the heat that each mode carries, and that of the free path needn't be the product of the other two. These medians follow whichever modes still carry the heat, so more scattering can raise them.", "The carriers' speed along a direction is only its part that way, and the figures that name no direction are of the mean.", "Branches are counted from the lowest at each wavevector.", "The phonons' mesh has 405 wavevectors, and a listed mode's share of the heat is that of all its equivalent wavevectors together. The modes nearest Γ also stand for the longer waves that the mesh misses, so their shares, and those of the lowest frequencies, depend on the mesh.", "Tunnelling between branches is in the conductivity, and is left out of the shares of the heat and of the medians.", "The 4f levels of Nd, which scatter phonons and hold heat in a real crystal, are left out.", "An element's sites are numbered in the order in which the structure lists them.", "The heat capacity and the diffusivity too are the vibrations' alone.", "Wavevectors q are in the reciprocal axes of the conventional cell.", "Our tests of these vibrations against measurement had no crystal with a partly filled 4f shell in the core.", "The remaining notes are on the crystal's structure and ground state.", "Nd is calculated as trivalent, with its 4f electrons held in the core, so their moment and levels are left out. Its PAW file is pslibrary's, regenerated with an added f projector that was set by agreement with VASP.", "r²SCAN can choose the wrong magnetic order, or give one to a crystal that really has none."], "caution": "The crystal's structure or ground state is in some doubt; see the notes after the results.", "values": {"conductivity_W_per_m_K": 3.4, "conductivity_by_axis_W_per_m_K": {"a": 4.2, "b": 4.2, "c": 1.8}, "isotopically_pure_conductivity_W_per_m_K": 3.4, "conductivity_in_100_nm_grains_W_per_m_K": 2.6, "conductivity_by_axis_within_one_100_nm_grain_W_per_m_K": {"a": 3.2, "b": 3.2, "c": 1.3}, "frequency_below_which_heat_is_carried_in_100_nm_grains_cm-1": {"50%": 77, "90%": 322}, "percent_of_heat_by_the_lowest_three_branches_in_100_nm_grains": 50, "lattice_thermal_diffusivity_mm2_per_s": 1.4, "isochoric_heat_capacity_MJ_per_m3_K": 2.46, "heat_carriers": {"median_free_path_nm": 19, "median_speed_km_per_s": 2.7, "median_lifetime_ps": 6.8, "percent_of_heat_capacity_that_carries_half_the_heat": 0.69}, "heat_carriers_along_the_best_direction": {"median_speed_km_per_s": 2.1, "median_lifetime_ps": 5.3, "percent_of_heat_capacity_that_carries_half_the_heat": 0.63}, "heat_carriers_along_the_worst_direction": {"median_speed_km_per_s": 2.2, "median_lifetime_ps": 11, "percent_of_heat_capacity_that_carries_half_the_heat": 0.18}, "frequency_below_which_heat_is_carried_cm-1": {"50%": 57, "90%": 263}, "percent_of_heat_by_frequency_cm-1": {"0 to 50": 42, "50 to 100": 28, "100 to 150": 9, "150 to 200": 5, "200 to 250": 4, "250 to 300": 3, "300 to 350": 2, "350 to 400": 1, "400 to 450": 2, "over 450": 4}, "percent_of_heat_by_branch": {"1": 19, "2": 20, "3": 24, "4": 3, "5": 2, "6": 2, "7 to 54": 30}, "modes_that_carry_the_most_heat": [{"branch": 3, "at": "q = (1/9, 0, 0)", "equivalent_wavevectors": 4, "frequency_cm-1": 43, "speed_km_per_s": 6.1, "lifetime_ps": 28, "percent_of_heat": 9.7}, {"branch": 2, "at": "q = (1/9, 0, 1/5)", "equivalent_wavevectors": 8, "frequency_cm-1": 36, "speed_km_per_s": 3.0, "lifetime_ps": 22, "percent_of_heat": 4.0}, {"branch": 1, "at": "q = (1/9, 0, 0)", "equivalent_wavevectors": 4, "frequency_cm-1": 18, "speed_km_per_s": 2.7, "lifetime_ps": 58, "percent_of_heat": 4.0}, {"branch": 3, "at": "q = (1/9, 0, 1/5)", "equivalent_wavevectors": 8, "frequency_cm-1": 56, "speed_km_per_s": 4.6, "lifetime_ps": 8.8, "percent_of_heat": 3.8}, {"branch": 3, "at": "q = (1/9, 1/9, 0)", "equivalent_wavevectors": 4, "frequency_cm-1": 58, "speed_km_per_s": 5.7, "lifetime_ps": 14, "percent_of_heat": 3.8}, {"branch": 2, "at": "q = (1/9, 0, 0)", "equivalent_wavevectors": 4, "frequency_cm-1": 23, "speed_km_per_s": 3.3, "lifetime_ps": 35, "percent_of_heat": 3.5}, {"branch": 3, "at": "q = (0, 0, 1/5)", "equivalent_wavevectors": 2, "frequency_cm-1": 45, "speed_km_per_s": 4.8, "lifetime_ps": 16, "percent_of_heat": 2.5}, {"branch": 1, "at": "q = (1/9, 0, 1/5)", "equivalent_wavevectors": 8, "frequency_cm-1": 32, "speed_km_per_s": 2.9, "lifetime_ps": 15, "percent_of_heat": 2.5}], "heat_capacity_weighted_anharmonic_linewidth_percent_of_frequency": 2.9, "cubic_forces_at_classical_thermal_displacements_percent_of_harmonic": 15, "four_phonon_percent_of_heat_carrying_phonons_scattering": 14, "tunnelling_percent_of_conductivity": 10}, "structure": {"cell": {"a": 5.519, "c": 7.502}, "sites": [["Ba", "2a", 0, 0, 0], ["Nd", "2a", 0, 0, 0.4936], ["Cu", "2b", 0.5, 0, 0.2706], ["B", "2b", 0.5, 0, 0.7592], ["O", "2b", 0.5, 0, 0.9438], ["O", "4c", 0.1553, 0.6553, 0.6711], ["O", "4c", 0.2524, 0.7524, 0.287]], "relaxed_in": "r²SCAN", "starting_structure": "a calculated one from the Materials Project"}, "ground_state": {"method": "r²SCAN", "program": "our DFT code", "energy_above_hull_meV_per_atom": 0, "magnetic_order_without_4f_moments": "antiferromagnetic"}, "notes_on_the_results": {"notes": ["The conductivity would be 18% higher without four-phonon scattering, and 1% lower in the relaxation-time approximation.", "Our own correction for the longest sound waves, which phono3py's mesh samples poorly, gives 14% of the conductivity.", "The grains' walls are taken to scatter every phonon. The conductivity in grains includes 0.34 W/(m K) of tunnelling, which was calculated again with the walls' scattering added to the modes' widths. The values by axis within one grain include tunnelling.", "Tunnelling isn't calculated again for the mean values without four-phonon scattering and with one isotope of each element, but is held at 0.34 W/(m K).", "By the fitted force constants, the lowest optical mode at Γ is 69 cm⁻¹, moving the atoms mostly along c, with 81% of its kinetic energy on Ba and 19% on Nd; and the lowest mode of the waves that double the cell, at Z, is 47 cm⁻¹, moving the atoms mostly perpendicular to c, with 40% of its kinetic energy on Nd, 22% on Ba, 21% on O (13% on O2) and 16% on Cu. A mode can be low because its atoms are heavy, so these shares needn't show which atom is held most loosely.", "A separate calculation of its harmonic spectrum, by frozen waves, found no imaginary mode at its own wavevectors.", "The remaining notes are on the crystal's structure and ground state.", "Without a U, the gap in r²SCAN of a compound with moments on an open d shell can be several times too narrow."]}, "run_times": {"this_property": ["Drawing of randomly displaced supercells: 2 s on 4 vCPUs (AMD EPYC).", "Our DFT code, r²SCAN single point, 82 runs (spin-polarised): from 12 s (54 atoms, 12 k-points) to 75 s (90 atoms, 18 k-points) on 16 vCPUs, summing to 46 min.", "Our DFT code, PBEsol+U single point, 4 runs (18 atoms, 36 k-points, spin-polarised): from 21 s (light settings) to 39 s on 4 vCPUs (AMD EPYC), summing to 1.9 min.", "Our DFT code, PBEsol+U single point (18 atoms, 245 k-points, spin-polarised): 39 s on 16 vCPUs (AMD EPYC).", "Our DFT code, PBEsol+U search for the lowest filling of the orbitals, 2 runs (18 atoms, 18 k-points, spin-polarised, light settings): 16 to 22 s each on 4 vCPUs (AMD EPYC).", "Our DFT code, PBEsol+U relaxation (18 atoms, 36 k-points, spin-polarised, 9 steps): 3.2 min on 4 vCPUs (AMD EPYC).", "Our DFT code, PBEsol+U single point with band energies, 2 runs (18 atoms, 245 k-points, spin-polarised): 38 s (bands at 31 k-points) and 67 s (bands at 121 k-points) on 16 vCPUs (AMD EPYC).", "Our DFT code, PBEsol+U DFPT permittivity and Born charges with their ground state (18 atoms, 96 k-points, 384-point k-mesh for the field's response in a reduced basis, spin-polarised): 4.1 min on 16 vCPUs (AMD EPYC).", "phono3py and FourPhonon, phonon Boltzmann transport with three-phonon scattering and randomly sampled four-phonon processes, after a fit of force constants to given forces (18 atoms, 405 three-phonon q-points): 3.4 min on 16 vCPUs (Intel Xeon).", "Together these used 15 vCPU-hours."]}}